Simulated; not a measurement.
{"step": "Al(CH3CH(CH2)CH3)2(CH2CHCH2)* → Al(CH3CH(CH2)CH3)2* + CH2CHCH2*", "abbreviations": {"CH3CH(CH2)CH3": "isobutyl, C4H9"}, "face": "Ni₂Al₃(10-11)", "about": "Part of a network of reactions for the thermal atomic layer deposition of Ni2Al3 on itself. The slab was cut from the crystal at rev-vdW-DF2's lattice (a = 4.023, c = 4.895 Å), and is 8.5 Å thick, with its lowest 56% of atoms held and Al outermost. In rev-vdW-DF2 it had the lowest surface energy of 27 endings of 9 low-index faces that aren't polar, each in its smallest cell, at chemical potentials midway between those of the film's equilibria with its two neighbouring solids. In rev-vdW-DF2's tests of this slab with Cl, CO and an adatom, a finer k-mesh than the energies' moved an energy of adsorption by up to 0.01 eV (0.9%), a wider cell (where the site was the same) by 0.01 eV (0.9%), and more held layers by 0.04 eV (2.9%), where the percentages are of those energies' mean size.", "method": "Plane-wave PAW DFT in our DFT code. rev-vdW-DF2 made the structures and vibrations, from starts that learned potentials proposed, and r²SCAN+rVV10, optB88-vdW and RPBE are single points on those structures. optB88-vdW is close kin to rev-vdW-DF2, so their agreement shows little, and RPBE has no dispersion, so it binds large fragments too weakly. A star marks what is adsorbed. Each fragment is alone in its cell on a clean face, where a film that grows is crowded and rough. Energies are electronic, with no zero-point energy unless they say so. The slab is Al96Ni48, with its lowest 80 atoms held, in a cell of 1.93 nm² by 27.5 Å, with a dipole correction. Its k-mesh is 2×2 shifted for structures and 3×3 for energies, which are extrapolated from a Gaussian smearing of 0.2 eV. Each energy had a search for lower electronic states. rev-vdW-DF2's also tested for a magnet, and the other methods have spin only where it found one. Wavenumbers are with the slab held still, so by the reduced mass the stretch of a bond to one of its atoms is too low, by up to about half where that atom is much the lighter. Reactants and products are each at their lowest found, and apart, from runs that aren't among those timed here. Free molecules and solids were relaxed in rev-vdW-DF2 too, in cells and meshes of their own, and each method has one cutoff for them and the slab. Atoms count as bonded within 1.22 times the sum of their covalent radii plus 0.1 Å, and hollows of different stacking aren't told apart.", "search": "The learned potential PET-MAD began 32 scans, and refined the lowest, which it also tried at 24 other places. Another learned potential climbed from 32 copies of the lowest tops. DFT tried 3 of the lowest paths, and a lower one may exist. Moves between sites and conformers are taken to be faster than the step. One calculator jumped between all these structures, which is the likely cause of any warning on its trajectory's energy.", "known_errors": ["Against 15 barriers of small molecules on Ru, Rh, Ir and NiAl, derived from measurements (three are those of functionals that match molecular beams, one of them RPBE), the mean absolute error was 0.41 eV (46% of the mean size) in rev-vdW-DF2, 0.50 (55%) in r²SCAN+rVV10, 0.35 (39%) in optB88-vdW and 0.16 (18%) in RPBE. On average rev-vdW-DF2 put the 7 from the gas 0.56 eV (77%) too low, the 5 splittings on the surface 0.29 eV (31%) too low and the 3 recombinations 0.28 eV (22%) too high. In rev-vdW-DF2, 29 differences between them of over 0.2 eV (0.87 on average) were 58% off, and 86% had the right sign. So rev-vdW-DF2 missed our pass mark (0.2 eV and 25%, with differences under 50% off and 85% right in sign). RPBE met it. Trends between faces are barely tested. No measured case had a halogen, a precursor or a large ligand, or was on Mo or a silicide.", "In all 26 whole reactions that were checked against tabulated enthalpies (of metal halides, carbonyls and RuO₄), all four methods put the way from the gaseous precursor to the film too far uphill, by a mean 1.6 to 1.9 eV a molecule (47% to 57% of the mean size). Their spread doesn't show this error, and how it's shared among the steps is unknown.", "A random 162 steps were searched again on PET-MAD alone, about three times as hard and from another seed. In rev-vdW-DF2 its top was over 0.1 eV lower (about 14% of a typical barrier) in 24, and that much higher in 11. Only 10 of the lower ones were converged saddles that lead to the products, and those were at most 0.5 eV lower.", "As a test of the program alone, VASP made r²SCAN+rVV10 single points on the same structures for 1099 steps of smaller fragments without spin. Its barriers differed from our DFT code's by a mean 0.004 eV (0.6% of their mean size), and by at most 0.03."], "outcome": "The top is a saddle that was converged on DFT's forces, with a negative curvature along its mode. DFT relaxations from its two sides gave the structures before and after it. Those could stop at 0.05 eV/Å, so either may be a shelf and no true minimum.", "top_above_the_reactants_eV": {"rev-vdW-DF2": 0.06, "r²SCAN+rVV10": 0.16, "optB88-vdW": 0.03, "RPBE": -0.01, "range": "0.17 eV, of values near zero (0.13 eV without RPBE)"}, "top_above_the_free_molecule_eV": {"rev-vdW-DF2": -2.38, "r²SCAN+rVV10": -2.39, "optB88-vdW": -2.5, "RPBE": -0.81, "range": "1.69 eV, 84% of their mean size (0.12 eV without RPBE)", "signs": "agree"}, "reaction_energy_eV": {"rev-vdW-DF2": -0.53, "r²SCAN+rVV10": -0.53, "optB88-vdW": -0.52, "RPBE": -0.64, "range": "0.12 eV, 22% of their mean size (0.01 eV without RPBE)", "signs": "agree"}, "rates": {"about": "By transition-state theory, at kT/h over the highest in free energy of the top and the two sides, with no tunnelling, diffusion or count of equivalent paths. Where two fragments meet, a constant is per site, and is to be multiplied by both coverages. The adsorbate's atoms vibrate harmonically on a rigid slab, with imaginary modes and those under 50 cm⁻¹ raised to that, which understates the entropy of what is loosely bound.", "°C": [200, 300, 400], "forward": {"rev-vdW-DF2_zero_point_change_to_the_top_eV": -0.01, "rev-vdW-DF2_prefactor_over_the_top_at_300_°C_per_s": "4.9e+12", "log10_rate_constant_per_s": {"rev-vdW-DF2": [12.2, 12.3, 12.4], "r²SCAN+rVV10": [11.1, 11.4, 11.6], "optB88-vdW": [12.4, 12.5, 12.6], "RPBE": [13.0, 12.9, 12.9], "range": [1.9, 1.5, 1.3], "range_without_RPBE": [1.3, 1.1, 1.0]}}, "backward": {"rev-vdW-DF2_zero_point_change_to_the_top_eV": 0.02, "rev-vdW-DF2_prefactor_over_the_top_at_300_°C_per_s": "4.1e+12", "log10_rate_constant_per_s": {"rev-vdW-DF2": [6.1, 7.3, 8.1], "r²SCAN+rVV10": [5.1, 6.4, 7.3], "optB88-vdW": [6.5, 7.6, 8.3], "RPBE": [5.8, 7.0, 7.8], "range": [1.4, 1.2, 1.0], "range_without_RPBE": [1.4, 1.2, 1.0]}}, "from_the_gas": {"about": "Of an ideal gas that is trapped at every collision, and then either leaves or takes this step, on 15 sites a nm².", "collisions_per_site_and_s_at_10_Pa": [6000.0, 5400.0, 5000.0], "log10_chance_per_collision": {"rev-vdW-DF2": [0.0, 0.0, 0.0], "r²SCAN+rVV10": [0.0, 0.0, 0.0], "optB88-vdW": [0.0, 0.0, 0.0], "RPBE": [0.0, -0.2, -0.7], "range": [0.0, 0.2, 0.7], "range_without_RPBE": [0.0, 0.0, 0.0]}}}, "in_rev-vdW-DF2": {"apart": {"Al(CH3CH(CH2)CH3)2(CH2CHCH2)*": "Al to 4 Al; C to 1 Al (×3)", "Al(CH3CH(CH2)CH3)2*": "Al to 4 Al; C to 1 Al", "CH2CHCH2*": "C to 1 Al (×3)"}, "along_the_path": {"before": {"eV_against_the_top_on_the_structures_mesh": -0.06, "parting_Al1–C28_Å": 2.32, "bonded": "Al to 4 Al; C to 1 Al (×3)"}, "top": {"eV_against_the_top_on_the_structures_mesh": 0.0, "parting_Al1–C28_Å": 2.85, "bonded": "Al to 4 Al; C to 1 Al (×3)"}, "after": {"eV_against_the_top_on_the_structures_mesh": -0.03, "parting_Al1–C28_Å": 3.43, "bonded": "Al to 2 Al; C to 1 Al (×3)"}}, "at_the_top": {"bonds_to_the_slab_Å": {"Al1–Al(s)": [2.71, 2.94, 2.94, 3.07], "C28–Al(s)": [2.09], "C31–Al(s)": [2.06], "C33–Al(s)": [2.04]}, "own_bonds_Å": {"Al1–C2": 2.01, "C2–C5": 1.54, "C5–C7": 1.53, "C5–C11": 1.53, "Al1–C15": 2.01, "C15–C18": 1.54, "C18–C20": 1.53, "C18–C24": 1.53, "C28–C31": 1.54, "C31–C33": 1.54}, "bader_charge_e": -1.84, "bader_charges_e": {"Al1": 1.61, "C2": -0.66, "C5": 0.09, "C7": 0.03, "C11": 0.02, "C15": -0.65, "C18": 0.08, "C20": 0.02, "C24": 0.02, "C28": -0.66, "C31": -0.55, "C33": -0.63}, "work_function_eV": {"clean": 3.88, "with_it": 3.94}, "largest_move_of_a_slab_atom_Å": 0.45, "wavenumbers_cm-1": "15i 33 41 46 48 70 77 81 95 103 144 155 177 182 204 228 243 244 268 281 309 336 360 369 379 390 408 416 438 505 559 565 583 606 625 663 781 797 812 889 898 909 927 930 936 938 963 983 1002 1025 1037 1047 1058 1102 1137 1137 1147 1149 1152 1181 1181 1216 1272 1290 1297 1300 1338 1343 1354 1359 1360 1370 1380 1383 1427 1428 1433 1435 1445 1446 1449 1450 2752 2849 2862 2870 2876 2887 2902 2906 2911 2913 2917 2923 2943 2945 2956 2968 2971 2981 2985 2987 2989 2993 2999", "structure_Å": "Al1 0.00 0.00 2.20; C2 -1.00 -1.37 3.28; H3 -0.13 -1.74 3.88; H4 -1.32 -2.25 2.69; C5 -2.14 -0.97 4.23; H6 -1.95 0.05 4.62; C7 -2.21 -1.91 5.44; H8 -3.02 -1.63 6.13; H9 -2.38 -2.95 5.11; H10 -1.26 -1.90 6.01; C11 -3.48 -0.96 3.51; H12 -3.74 -1.99 3.18; H13 -4.30 -0.60 4.16; H14 -3.46 -0.33 2.61; C15 1.32 1.10 3.24; H16 1.35 2.14 2.86; H17 0.92 1.17 4.27; C18 2.76 0.56 3.29; H19 3.12 0.46 2.24; C20 3.71 1.53 3.99; H21 4.75 1.17 3.98; H22 3.42 1.67 5.05; H23 3.69 2.52 3.51; C24 2.84 -0.83 3.93; H25 2.24 -1.57 3.37; H26 2.46 -0.81 4.96; H27 3.88 -1.20 3.96; C28 -1.93 2.09 2.23; H29 -2.94 1.78 2.56; H30 -1.25 1.80 3.06; C31 -1.89 3.63 2.05; H32 -2.60 4.07 2.77; C33 -0.51 4.30 2.16; H34 -0.65 5.34 2.53; H35 0.14 3.80 2.89; Al(s) -1.23 -1.41 -0.07; Al(s) 0.88 1.75 -0.18; Al(s) -1.82 1.31 0.29; Al(s) 1.42 -0.98 0.11; Al(s) -2.56 4.08 0.15; Al(s) 0.30 4.45 0.30"}}, "notes": ["Whatever has over nine atoms other than H is in a wider cell than the rest. Each energy is taken against its own cell's clean slab.", "No barrier was sought between the gas and its adsorbed state."], "run_times": ["a search for a fragment's poses with the learned potential PET-MAD (179 atoms): 2,566 s on 16 vCPUs (AMD EPYC).", "a search for a step's saddles with the learned potential PET-MAD (179 atoms): 2,112 s on 16 vCPUs (Intel Xeon).", "rev-vdW-DF2 search for a saddle and its ends in our DFT code, with the learned potential PET-MAD choosing the steps, 2 runs (179 atoms): 1,919 to 2,533 s each on 16 vCPUs (AMD EPYC, Intel Xeon).", "rev-vdW-DF2 relaxation of a slab in our DFT code (144 atoms): 128 s on 16 vCPUs (Intel Xeon).", "rev-vdW-DF2 single point on a slab in our DFT code, with a search for lower electronic states, 2 runs (144 atoms): 99 to 707 s each on 16 vCPUs (AMD EPYC, Intel Xeon).", "r²SCAN+rVV10 single point on a slab in our DFT code, with a search for lower electronic states, 2 runs (144 to 179 atoms): 380 to 683 s each on 16 vCPUs (AMD EPYC, Intel Xeon).", "optB88-vdW single point on a slab in our DFT code, with a search for lower electronic states, 2 runs (144 to 179 atoms): 102 to 122 s each on 16 vCPUs (AMD EPYC).", "RPBE single point on a slab in our DFT code, with a search for lower electronic states, 2 runs (144 to 179 atoms): 76 to 108 s each on 16 vCPUs (AMD EPYC).", "searches for saddles and their ends with a learned potential, and not DFT (179 atoms): 33 s on one shared H100.", "a run of our DFT code that needed more memory (179 atoms): 281 s on 16 vCPUs (AMD EPYC).", "rev-vdW-DF2 single point on a slab in our DFT code, with a search for lower electronic states (179 atoms): 797 s on 32 vCPUs (Intel Xeon).", "rev-vdW-DF2 force constants of an adsorbate by finite differences in our DFT code, 6 runs (179 atoms): 1,016 to 4,658 s each on 16 vCPUs (AMD EPYC, Intel Xeon)."]}